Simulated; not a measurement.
{"formula": "Na2SnTeO6", "space_group": "P-31c", "property": "infrared spectrum", "method": {"name": "r²SCAN, from the harmonic vibrations at Γ and the Born charges", "program": "dft", "known_error": "In our tests of r²SCAN on 200 measured infrared and Raman lines of 41 crystals, half of the frequencies were within 1.6% and nine in ten within 7%, soft ones worst, but no intensity was compared with a measurement."}, "notes": ["By symmetry, the optical modes are 4A1g + 10Eg, seen in Raman spectra alone; 5A2u + 9Eu, seen in infrared spectra alone; and 4A1u + 6A2g, seen in neither.", "Only a few kinds of bond are examined in naming a mode's motion, so it may also stretch others.", "The lines are at their harmonic, transverse frequencies. Stability away from Γ wasn't calculated. Intensities are areas, averaged over directions and for a mole of the formula as it's written. A relative one has the largest as 100, and is null where symmetry forbids the line. Brackets give the direction of the field that is absorbed. Only the main shares of the kinetic energy are given.", "The values leave out spin–orbit coupling.", "The remaining notes are on the crystal's structure and ground state.", "The gap in r²SCAN is typically 20 to 30% too narrow, by our tests."], "structure": {"cell": {"a": 5.331, "c": 10.733}, "sites": [["Na", "4f", "1/3", "2/3", 0.5468], ["Sn", "2c", "1/3", "2/3", 0.25], ["Te", "2a", 0, 0, 0.25], ["O", "12i", 0.0396, 0.3171, 0.1459]], "relaxed_in": "r²SCAN", "starting_structure": "a calculated one from the Materials Cloud three-dimensional crystals database, as copied in the data set Massive Atomic Diversity"}, "values": {"infrared_active_lines": 14, "strongest_line_cm-1": 519, "its_intensity_km_per_mol": 2509, "total_intensity_km_per_mol": 4926, "highest_polar_longitudinal_frequency_cm-1": 692, "lines": [{"frequency_cm-1": 25, "symmetry": "Eg", "relative_intensity": null, "raman_active": true, "kinetic_energy": "Sn 35%, Te 33%, O 26%"}, {"frequency_cm-1": 79, "symmetry": "A2g", "relative_intensity": null, "raman_active": false, "kinetic_energy": "Te 51%, O 27%, Sn 17%"}, {"frequency_cm-1": 125, "symmetry": "A2u (∥ c)", "relative_intensity": 5, "raman_active": false, "kinetic_energy": "Na 30%, Te 29%, Sn 21%"}, {"frequency_cm-1": 141, "symmetry": "A2g", "relative_intensity": null, "raman_active": false, "kinetic_energy": "Sn 53%, Na 35%"}, {"frequency_cm-1": 150, "symmetry": "Eu (⊥ c)", "relative_intensity": 0, "raman_active": false, "kinetic_energy": "Na 85%, O 15%"}, {"frequency_cm-1": 175, "symmetry": "Eu (⊥ c)", "relative_intensity": 5, "raman_active": false, "kinetic_energy": "Na 87%"}, {"frequency_cm-1": 176, "symmetry": "A2g", "relative_intensity": null, "raman_active": false, "kinetic_energy": "Na 53%, Sn 19%"}, {"frequency_cm-1": 178, "symmetry": "A1g", "relative_intensity": null, "raman_active": true, "kinetic_energy": "Na 99%"}, {"frequency_cm-1": 186, "symmetry": "A2u (∥ c)", "relative_intensity": 5, "raman_active": false, "kinetic_energy": "Na 40%, Sn 35%"}, {"frequency_cm-1": 191, "symmetry": "Eg", "relative_intensity": null, "raman_active": true, "kinetic_energy": "Na 71%, O 28%"}, {"frequency_cm-1": 211, "symmetry": "Eg", "relative_intensity": null, "raman_active": true, "kinetic_energy": "Na 87%"}, {"frequency_cm-1": 226, "symmetry": "Eg", "relative_intensity": null, "raman_active": true, "kinetic_energy": "O 61%, Na 29%"}, {"frequency_cm-1": 226, "symmetry": "Eu (⊥ c)", "relative_intensity": 3, "raman_active": false, "kinetic_energy": "O 76%"}, {"frequency_cm-1": 235, "symmetry": "A1u", "relative_intensity": null, "raman_active": false, "kinetic_energy": "Na 99%"}, {"frequency_cm-1": 283, "symmetry": "A2g", "relative_intensity": null, "raman_active": false, "kinetic_energy": "O 83%"}, {"frequency_cm-1": 291, "symmetry": "Eg", "relative_intensity": null, "raman_active": true, "kinetic_energy": "O 44%, Sn 40%"}, {"frequency_cm-1": 294, "symmetry": "Eu (⊥ c)", "relative_intensity": 20, "raman_active": false, "kinetic_energy": "O 44%, Sn 40%"}, {"frequency_cm-1": 295, "symmetry": "A2u (∥ c)", "relative_intensity": 0, "raman_active": false, "kinetic_energy": "O 74%, Na 18%"}, {"frequency_cm-1": 302, "symmetry": "A1g", "relative_intensity": null, "raman_active": true, "kinetic_energy": "O 100%"}, {"frequency_cm-1": 303, "symmetry": "A1u", "relative_intensity": null, "raman_active": false, "kinetic_energy": "O 100%"}, {"frequency_cm-1": 329, "symmetry": "Eg", "relative_intensity": null, "raman_active": true, "kinetic_energy": "O 57%, Te 35%"}, {"frequency_cm-1": 333, "symmetry": "Eu (⊥ c)", "relative_intensity": 21, "raman_active": false, "kinetic_energy": "O 58%, Te 35%"}, {"frequency_cm-1": 472, "symmetry": "Eg", "relative_intensity": null, "raman_active": true, "kinetic_energy": "O 97%", "motion": "stretches Sn–O"}, {"frequency_cm-1": 479, "symmetry": "Eu (⊥ c)", "relative_intensity": 5, "raman_active": false, "kinetic_energy": "O 98%", "motion": "stretches Sn–O"}, {"frequency_cm-1": 516, "symmetry": "Eg", "relative_intensity": null, "raman_active": true, "kinetic_energy": "O 87%", "motion": "stretches Te–O and Sn–O"}, {"frequency_cm-1": 519, "symmetry": "Eu (⊥ c)", "relative_intensity": 100, "raman_active": false, "kinetic_energy": "O 86%", "motion": "stretches Te–O and Sn–O"}, {"frequency_cm-1": 552, "symmetry": "Eu (⊥ c)", "relative_intensity": 3, "raman_active": false, "kinetic_energy": "O 99%", "motion": "stretches Te–O"}, {"frequency_cm-1": 557, "symmetry": "Eg", "relative_intensity": null, "raman_active": true, "kinetic_energy": "O 100%", "motion": "stretches Te–O"}, {"frequency_cm-1": 565, "symmetry": "A2u (∥ c)", "relative_intensity": 13, "raman_active": false, "kinetic_energy": "O 83%", "motion": "stretches Sn–O"}, {"frequency_cm-1": 585, "symmetry": "A2g", "relative_intensity": null, "raman_active": false, "kinetic_energy": "O 94%", "motion": "stretches Sn–O"}, {"frequency_cm-1": 607, "symmetry": "A2u (∥ c)", "relative_intensity": 14, "raman_active": false, "kinetic_energy": "O 86%", "motion": "stretches Te–O"}, {"frequency_cm-1": 628, "symmetry": "A1g", "relative_intensity": null, "raman_active": true, "kinetic_energy": "O 100%", "motion": "stretches Sn–O"}, {"frequency_cm-1": 628, "symmetry": "A1u", "relative_intensity": null, "raman_active": false, "kinetic_energy": "O 99%", "motion": "stretches Sn–O"}, {"frequency_cm-1": 648, "symmetry": "Eg", "relative_intensity": null, "raman_active": true, "kinetic_energy": "O 96%", "motion": "stretches Te–O and Sn–O"}, {"frequency_cm-1": 648, "symmetry": "Eu (⊥ c)", "relative_intensity": 3, "raman_active": false, "kinetic_energy": "O 95%", "motion": "stretches Te–O and Sn–O"}, {"frequency_cm-1": 665, "symmetry": "A1u", "relative_intensity": null, "raman_active": false, "kinetic_energy": "O 100%", "motion": "stretches Te–O"}, {"frequency_cm-1": 666, "symmetry": "A1g", "relative_intensity": null, "raman_active": true, "kinetic_energy": "O 100%", "motion": "stretches Te–O"}, {"frequency_cm-1": 676, "symmetry": "A2g", "relative_intensity": null, "raman_active": false, "kinetic_energy": "O 78%, Te 17%", "motion": "stretches Te–O"}]}, "ground_state": {"method": "r²SCAN", "program": "dft", "energy_above_hull_meV_per_atom": 33, "magnetic_order": "none"}, "notes_on_the_results": {"notes": ["The Born charges, as means over directions and each element's atoms, are 1.17 for Na, 3.59 for Sn, 4.53 for Te and −1.74 for O. A line's dipole needn't follow from the mean Born charges, since their principal values run from 2.08 to 4.35 for Sn, from 3.08 to 5.26 for Te and from −2.57 to −1.16 for O.", "The remaining notes are on the crystal's structure and ground state.", "The crystal lies 33 meV per atom above another structure of this formula, one from our own calculations in space group R3."]}, "run_times": {"this_property": ["r²SCAN DFPT Γ-point phonons, permittivity and Born charges with their ground state (20 atoms, 48 k-points, further k-points of its own for the field's response): 36 s on 16 vCPUs (Intel Xeon)."]}}